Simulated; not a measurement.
{"formula": "SrMgPd2Zn2", "space_group": "P-3m1", "property": "orbital make-up of the electronic states", "method": {"name": "r²SCAN, with Löwdin's projections of the states", "program": "our DFT code", "known_error": "In our tests on 61 crystals, our DFT code and VASP agreed within 0.05 eV on a centre and 1 point on a share nine times in ten, but another choice of orbitals often changes a share by 10 to 60% of itself, and typically moves a centre by 0.1 eV, or by 0.3 for an early metal's d and 0.7 for a metal's p."}, "notes": ["Our DFT code projects the states on free atoms' orbitals, made orthogonal by Löwdin's method, and our own script averages over energy, so counts and shares are approximate.", "A shell's centre is the mean energy of the middle 80% of its filled states, over all its element's atoms, and its marks are the means around their 10% and 90% points. Its count includes its share of the bonds, so a formally empty shell has one too.", "In our tests against measurement (in arXiv:1505.05245 and arXiv:2007.11150), r²SCAN put the d states of Zn and Cd 1.6 to 3.2 eV too high.", "Energies are from the Fermi level, and states are counted down to −12 eV, or −17 for Zn 3d. A shell may have gaps between its marks, so its centre is a mean and needn't be a level. Weight in a distant band can pull a mark far out, and the centre too.", "Densities of states are of both spins, and are converged to about 5%, except beside narrow peaks and in dips. Those at the Fermi level are averaged over about 0.1 eV, so beside a steep edge they take in its tail.", "The empty d shell of Sr is projected on for the shares, and not for the counts.", "The d shell of Sr is wide enough to take in part of the neighbours' states, so its weight at the Fermi level can be too high."], "caution": "Some of these results are doubtful; see the notes after them.", "values": {"filled_shells": {"Pd 4d": {"electrons_per_atom": 9.7, "centre_eV": -3.05, "lower_mark_eV": -4.5, "upper_mark_eV": -2.2}, "Zn 3d": {"electrons_per_atom": 10.0, "centre_eV": -7.32, "lower_mark_eV": -7.4, "upper_mark_eV": -7.1}}, "states_at_the_fermi_level_per_eV_per_atom": 0.39, "mean_states_per_eV_per_atom_in_ranges_from_the_fermi_level": {"−1.5 to 0 eV": 0.37, "−0.3 to 0 eV": 0.4, "0 to 0.3 eV": 0.38, "0 to 1.5 eV": 0.41}, "shares_at_the_fermi_level_percent": {"Sr 4d": 25, "Pd 4d": 11, "Zn 3d": 1, "the rest": 64}, "states_at_the_fermi_level_per_eV_per_atom_of_its_element": {"Sr 4d": 0.58, "Pd 4d": 0.13, "Zn 3d": 0.006}}, "structure": {"cell": {"a": 4.398, "c": 7.226}, "sites": [["Sr", "1a", 0, 0, 0], ["Mg", "1b", 0, 0, 0.5], ["Pd", "2d", "1/3", "2/3", 0.3231], ["Zn", "2d", "1/3", "2/3", 0.6874]], "relaxed_in": "r²SCAN", "starting_structure": "a calculated one from the Alexandria database"}, "ground_state": {"method": "r²SCAN", "program": "our DFT code", "energy_above_hull_meV_per_atom": 17, "magnetic_order": "none"}, "notes_on_the_results": {"notes": ["Within 1.5 eV of the Fermi level the density of states, per eV and atom and averaged over about 0.1 eV, is highest (0.56) at the lower end of that range. Within 1.5 eV of the Fermi level it is lowest (0.33) at −1.30 eV.", "The rest of the states lies in shells that aren't named, such as most elements' outer s, or in no orbital, as between the atoms. At the Fermi level it is so large that the named shells are a poor description. Most metals' empty p shells aren't projected on, so their neighbours' counts and shares take in part of that weight."]}, "run_times": {"this_property": ["Our DFT code, r²SCAN single point with density of states, 2 runs (6 atoms, 405 k-points, 2,601-point k-mesh for the density of states): 28 to 29 s each on 4 vCPUs (AMD EPYC).", "Of these, the runs added for the analysis of the shells (methods run: r²SCAN) used 1.9 vCPU-minutes.", "Of these, the runs added for the analysis of the Fermi level (methods run: r²SCAN) used 1.9 vCPU-minutes.", "A calculation may also rest on runs that weren't added for it."]}}